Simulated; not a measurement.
{"formula": "RbAgTmCl5", "space_group": "C2/c", "property": "refractive index and optical absorption", "method": {"name": "r²SCAN+rVV10 by independent particles, moved to HSE06's gap, without excitons, local fields, phonons or spin–orbit coupling", "program": "our DFT code", "known_error": "We have no test with 4f electrons held in the core, and in our tests on 54 other crystals with direct gaps over 1.2 eV, it missed the refractive index measured below the gap by 3% on average."}, "notes": ["The 4f electrons of Tm are held in the core, so every transition from or to them is missing, and the real crystal can absorb light below these onsets.", "The onsets rest on HSE06's gap, which is too narrow in such halides, and leave out excitons, which lower a real edge and so take back part of that error. In our tests on five, that gap lay from 1.5 eV under the measured edge of absorption to 0.3 above it.", "The remaining notes are on the crystal's structure and ground state.", "Tm is calculated as trivalent, with its 4f electrons held in the core, so their moment and levels are left out. Its PAW file is pslibrary's, regenerated with an added f projector that was set by agreement with VASP.", "Tm's empty 4f level may really lie below the conduction band, and narrow the gap.", "r²SCAN+rVV10 puts Cu's and Ag's filled d levels too high, so such a compound's gap is typically 1 to 2 eV too narrow, and can close."], "values": {"refractive_index_at_long_wavelengths": 1.72, "electronic_permittivity": 2.95, "refractive_index_at_589_nm": 1.74, "refractive_index_at_589_nm_by_polarisation": {"at 28° from a": 1.72, "at 44° from c": 1.75, "along b": 1.76}, "birefringence_at_long_wavelengths": 0.031, "birefringence_at_589_nm": 0.034, "abbe_number": 38, "onset_of_direct_absorption_at_1_per_μm_eV": 5.22, "onset_above_band_gap_eV": 0.3, "onset_of_direct_absorption_at_10_per_μm_eV": 5.6, "direct_absorption_at_589_nm_per_μm": 0, "efficiency_of_an_ideal_solar_cell_0.5_μm_thick_by_direct_absorption_percent": 0.0}, "structure": {"cell": {"a": 8.313, "b": 12.075, "c": 9.659, "beta": 106.59}, "sites": [["Rb", "4e", 0, 0.3527, 0.25], ["Ag", "4e", 0, 0.6688, 0.25], ["Tm", "4a", 0, 0, 0], ["Cl", "4e", 0, 0.0796, 0.25], ["Cl", "8f", 0.1091, 0.1927, 0.5949], ["Cl", "8f", 0.1919, 0.4376, 0.9642]], "relaxed_in": "r²SCAN+rVV10", "starting_structure": "a calculated one from the Alexandria database"}, "ground_state": {"method": "r²SCAN+rVV10", "program": "our DFT code", "energy_above_hull_meV_per_atom": 44, "magnetic_order_without_4f_moments": "none"}, "notes_on_the_results": {"notes": ["Every transition is moved up by 1.04 eV, which makes the least direct gap 4.93 eV, as in HSE06. That is also its band gap.", "The transition across r²SCAN+rVV10's least direct gap, at Γ, is weak: its Kane energy 2|p|²/m is 0.49 eV, as a mean over polarisations. The first transition at that point whose mean Kane energy is 1 eV or more lies 0.35 eV higher.", "Some polarisation reaches 1 per μm at 4.97 eV, and at 5.45 eV all of them do, a spread of 0.47 eV. The first polarisation lies along a and the last along c, 77° apart.", "Up to 12 eV, the mean ε₂, smoothed by 0.1 eV, has peaks of 1.8 at 6.2 eV, 3.1 at 8.2 eV and 3.5 at 11.2 eV."]}, "run_times": {"this_property": ["Our DFT code, HSE06 single point with band energies (16 atoms, 12 k-points, bands at 4 k-points): 2.3 min on 16 vCPUs (Intel Xeon).", "Our DFT code, r²SCAN+rVV10 single point with independent-particle optics (16 atoms, 45 k-points, 166 bands, k·p interpolation between the k-points): 3.4 min on 4 vCPUs (Intel Xeon).", "Our DFT code, r²SCAN+rVV10 single point with independent-particle optics (16 atoms, 45 k-points, 1 k-point for the optics, 50 empty bands): 27 s on 16 vCPUs (Intel Xeon).", "Together these used 58 vCPU-minutes."]}}